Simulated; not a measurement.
{"formula": "Sr6SeS5", "space_group": "C2/m", "property": "point defect", "of": {"defect": "N on S's site", "site": ["S", "4h", 0, 0.1659, 0.5]}, "method": {"name": "HSE06 supercell at one k-point, with the atoms held where r²SCAN+rVV10 left them after a search in PBEsol, and corrected for its size", "program": "VASP 6.6.1, with our DFT code for the band gap and the permittivities, and pydefect 0.10.1 for the correction"}, "notes": ["The remaining notes are on the crystal's structure and ground state.", "The gap in r²SCAN+rVV10 is typically 20 to 30% too narrow, by our tests."], "caution": "Some of these results are doubtful; see the notes after them.", "values": {"host_band_gap_eV": 3.35, "stable_charges": [2, 0, -1], "further_charges_may_be_stable": true, "transition_levels": [{"charges": "+2/0", "above_valence_band_eV": 0.8, "below_conduction_band_eV": 2.55}, {"charges": "0/-1", "above_valence_band_eV": 1.78, "below_conduction_band_eV": 1.58}]}, "structure": {"cell": {"a": 7.416, "b": 12.844, "c": 7.414, "beta": 109.48}, "sites": [["Sr", "4i", 0.2543, 0, 0.7466], ["Sr", "8j", 0.2464, 0.3306, 0.7477], ["Se", "2a", 0, 0, 0], ["S", "2d", 0, 0.5, 0.5], ["S", "4g", 0, 0.3333, 0], ["S", "4h", 0, 0.1659, 0.5]], "relaxed_in": "r²SCAN+rVV10", "starting_structure": "a calculated one from the Alexandria database"}, "ground_state": {"method": "r²SCAN+rVV10", "program": "our DFT code", "energy_above_hull_meV_per_atom": 4, "magnetic_order": "none"}, "notes_on_the_results": {"notes": ["Charges from +3 to −1 were calculated, in a supercell of 48 atoms whose images lie 11.3 Å apart. There, at one mean-value k-point, away from Γ, VASP relaxed 21 defect structures with PBEsol, and then, with r²SCAN+rVV10, the best at each charge that the defect held. A relaxation stops, often at its first step in the second functional, once it is predicted to gain under 4 meV more in the first or 8 meV in the second, and that gain is counted. One that runs out of steps may have up to 50 meV left. The size correction (after Kumagai and Oba) uses a static permittivity of 10.3. Of three sites it is on the one that is lowest at a charge of −1, by 0.00 and 0.03 eV in PBEsol. Its other charges were started only there, and on another site its levels may differ.", "VASP then ran HSE06 on five of the defect's structures and on the perfect cell, with the atoms held. Those are the states that were stable in r²SCAN or might become so, and the hybrid hasn't tested any other charge. The valence-band top is the perfect cell's highest level, moved by r²SCAN's step from its k-point to the true top, and the gap of 3.4 eV is HSE06's by our DFT code.", "As the Fermi level rises through the gap, the defect's charge goes from +2 to 0, then −1. (+2/0) lies 0.80 eV above the valence-band top and 2.55 eV below the conduction-band bottom. It takes more than one electron at once, but there the charge +1 lies 0.04 eV higher, so near that a negative U isn't shown. (0/−1) lies 1.78 eV above the valence-band top and 1.58 eV below the conduction-band bottom.", "Counting from the valence-band top, the study from r²SCAN+rVV10's energies, in the same gap, has (+2/+1) at 0.58 eV; (+1/0) at 0.61 eV; (0/−1) at 1.70 eV.", "At a charge of −1, it has 6 Sr at 2.71 to 2.77 Å, where S had 6 Sr at 2.99 to 3.04 Å. At a charge of 0, with one unpaired electron and 94% of the atoms' spin on one N, it has 6 Sr at 2.84 to 2.92 Å, where S had 6 Sr at 2.99 to 3.04 Å. At a charge of +2, with one unpaired electron and 79% of the atoms' spin on one N, it has 1 S at 1.67 Å and 2 Sr at 2.45 Å, where S had 6 Sr at 2.99 to 3.04 Å (of which 4 Sr are now 3.94 to 5.20 Å away), and lies 2.4 Å off the site.", "At a charge of +3, HSE06 leaves a force of 1.3 eV/Å, net of any in the perfect cell, on an atom of a localised state that misses being stable by 0.40 eV, so that state might gain up to some tenths of an eV by relaxing.", "At a charge of +2 it has moved so far that it is really an interstitial beside a vacancy. Only the nearest neighbours are listed, so longer bonds may be left out.", "HSE06 often makes so wide a gap too narrow, by a few tenths of an eV or, in the widest, by over 2 eV, so levels may lie further from one edge or both than is given, and one just inside the true gap may be missed."], "on_the_method": {"known_error": "Only two deep acceptors' levels were checked, which were 0.06 and 0.13 eV deeper than measured."}}, "run_times": {"this_property": ["Our DFT code, r²SCAN single point, 2 runs (12 atoms): 9 s (3×3×3 k-mesh) and 21 s (5×5×5 k-mesh) on 4 vCPUs (AMD EPYC).", "Our DFT code, r²SCAN single point with band energies (12 atoms, 3×3×3 k-mesh, bands at 77 k-points): 9 s on 16 vCPUs (AMD EPYC).", "Our DFT code, r²SCAN single point with band energies, 2 runs (12 atoms, 3×3×3 k-mesh): 11 s (bands at 17 k-points) and 13 s (bands at 18 k-points) on 4 vCPUs (AMD EPYC).", "Our DFT code, HSE06 single point with band energies, 2 runs (12 atoms, 3×3×3 k-mesh): 45 s (bands at 3 k-points) and 54 s (bands at 1 k-point) on 16 vCPUs (AMD EPYC).", "Our DFT code, r²SCAN single point with band energies (12 atoms, 4×4×4 k-mesh, bands at 4 k-points): 11 s on 4 vCPUs (AMD EPYC).", "Our DFT code, r²SCAN DFPT Γ-point phonons, permittivity and Born charges with their ground state (12 atoms, 3×3×3 k-mesh, further k-points of its own for the field's response): 36 s on 16 vCPUs (AMD EPYC).", "pydefect, finite-size charge corrections, 27 runs: 2 to 3 s each on 4 vCPUs, summing to 55 s.", "Its runs, timed or not, include those on the perfect crystal, and the semilocal search for the defect's structures."]}}